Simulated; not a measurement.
{"formula": "K5AsS4F2", "space_group": "Amm2", "property": "effective masses", "method": {"name": "r²SCAN+rVV10 without spin–orbit coupling or phonons, as the bare bands' conductivity masses, averaged over each edge's carriers at 300 K", "program": "The DFT code and BoltzTraP2 26.3.1", "known_error": "We have no test on bands as narrow as its holes', whose masses depend strongly on the functional, and whose real carriers often hop as small polarons, while in our tests the electrons' masses of 12 semiconductors were 8% off HSE06's."}, "notes": ["A carrier's mass is the harmonic mean over directions.", "The distance to the next band is the least at one k-point, among the states within 0.1 eV of the edge.", "Values are capped at 50 mₑ. A heavier mass is only rough, and the interpolation's noise can make it far too light.", "Coordinates of k are in the reciprocal axes of the conventional cell.", "The remaining notes are on the crystal's structure and ground state.", "The gap in r²SCAN+rVV10 is typically 20 to 30% too narrow, by our tests."], "structure": {"cell": {"a": 8.137, "b": 11.48, "c": 6.997}, "sites": [["K", "2a", 0, 0, 0], ["K", "8f", 0.2228, 0.208, 0.3864], ["As", "2b", 0.5, 0, 0.8842], ["S", "4c", 0.2808, 0, 0.705], ["S", "4e", 0.5, 0.1502, 0.072], ["F", "4d", 0, 0.2054, 0.1238]], "relaxed_in": "r²SCAN+rVV10", "starting_structure": "a calculated one from the Alexandria database"}, "values": {"electron_mass_mₑ": 1.1, "electron_masses_by_direction_mₑ": {"along a": 0.65, "along b": 1.2, "along c": 3.2}, "electron_density_of_states_mass_mₑ": 1.3, "effective_density_of_conduction_states_at_300_K_per_cm3": 3.7e+19, "conduction_bottom_at": "zone-boundary point k = (0, 1, 0)", "distance_to_the_next_conduction_band_eV": 1.72, "hole_mass_mₑ": 4.1, "hole_masses_by_direction_mₑ": {"along b": 1.8, "along c": 5.7, "along a": "over 50"}, "hole_density_of_states_mass_mₑ": 5.7, "effective_density_of_valence_states_at_300_K_per_cm3": 3.4e+20, "valence_top_at": "zone-boundary point k = (0.5, 1, 0)", "distance_to_the_next_valence_band_eV": 0.15}, "ground_state": {"method": "r²SCAN+rVV10", "program": "dft", "energy_above_hull_meV_per_atom": 68, "magnetic_order": "none"}, "notes_on_the_results": {"notes": ["Holes, whose edge lies at the zone-boundary point k = (0.5, 1, 0): 1.82 mₑ along b, 5.71 along c and 250 along a, with a harmonic mean of 4.11. Their density-of-states mass, with all bands and valleys, is 5.69 mₑ. At the edge's own wavevector, the next band lies 0.32 eV lower. Among the states within 0.1 eV of the edge, that vertical distance falls to about 0.15 eV."]}, "run_times": {"this_property": ["r²SCAN+rVV10 single point with band energies, 5 runs (12 atoms, 36 k-points): from 13 s (bands at 39 k-points) to 44 s (bands at 320 k-points) on 16 vCPUs (Intel Xeon), summing to 2.1 min.", "BoltzTraP2, band interpolation and Boltzmann transport (12 atoms, 4 bands, 349 irreducible k-points): 4 s on 4 vCPUs (Intel Xeon).", "Together these used 34 vCPU-minutes."]}}